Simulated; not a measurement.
{"formula": "Ca2YMg5", "space_group": "I4/mmm", "property": "Bader charges", "method": {"name": "r²SCAN, with Bader's analysis of the density", "program": "our DFT code", "known_error": "In our tests on over 100 crystals, our DFT code's and VASP's mean charges of an element differed by 0.01 e in the median, and by about 0.3 e at most, in perchlorates, where our DFT code's match a calculation with all the electrons."}, "notes": ["Sites are numbered by element in the order of the structure's list, and are given only where an element's atoms differ by 0.05 e or more.", "A Bader charge is not an oxidation state: in a salt it's usually smaller, and in an alloy it also counts how the atoms share the space.", "Our own script averages the atoms' charges, and gives any maximum of the density on a bond between two like atoms of a non-metal or metalloid to those atoms.", "Electrons between the atoms, as in an electride, count as an atom's unless the density has a maximum there."], "values": {"mean_charges_e": {"Ca": 1.2, "Y": 0.69, "Mg": -0.62}, "charges_of_unlike_sites_e": {"Mg1": 0.69, "Mg2": -0.94}, "mean_basin_volumes_Å3": {"Ca": 17.7, "Y": 27.0, "Mg": 32.1}}, "structure": {"cell": {"a": 5.358, "c": 15.521}, "sites": [["Ca", "4e", 0, 0, 0.254], ["Y", "2a", 0, 0, 0], ["Mg", "2b", 0, 0, 0.5], ["Mg", "8g", 0, 0.5, 0.1143]], "relaxed_in": "r²SCAN", "starting_structure": "a calculated one from the Alexandria database"}, "ground_state": {"method": "r²SCAN", "program": "our DFT code", "energy_above_hull_meV_per_atom": 62, "magnetic_order": "none"}, "run_times": {"this_property": ["Our DFT code, r²SCAN single point with Bader charges (8 atoms, 392 k-points): 18 s on 4 vCPUs (AMD EPYC)."]}}